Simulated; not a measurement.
{"formula": "Na3YbF7", "space_group": "Cm", "property": "band gap", "method": {"name": "HSE06, without phonons or spin–orbit coupling", "program": "dft", "known_error": "We have no test on such magnets, and in our tests on 44 magnetic insulators of 3d metals HSE06 missed the measured gap by 0.7 eV on average."}, "notes": ["HSE06 with spin–orbit coupling isn't set up here for magnets.", "Spin–orbit coupling, which is left out, splits a partly filled f shell, and may change this gap markedly.", "Coordinates of k are in the reciprocal axes of the conventional cell.", "The remaining notes are on the crystal's structure and ground state.", "r²SCAN binds trivalent Yb too weakly, by about 0.6 eV for each Yb atom beyond its usual error, and divalent YbCl₂ by 0.4, in our tests against measurement. It also puts Yb's filled 4f levels too high, which narrows the gap of a compound of divalent Yb or closes it.", "r²SCAN can give a metal moments that are too large, or that the real one lacks, and can choose the wrong order."], "caution": "The crystal's structure or ground state is in some doubt; see the notes after the results.", "values": {"band_gap_eV": 0.11, "gap_type": "direct", "valence_top_at": "zone-boundary point k = (0, 0, 0.5)", "conduction_bottom_at": "zone-boundary point k = (0, 0, 0.5)", "least_direct_gap_eV": 0.11, "band_gap_with_spin_orbit_eV": null}, "structure": {"cell": {"a": 7.757, "b": 7.674, "c": 6.291, "beta": 125.52}, "sites": [["Na", "2a", 0, 0, 0], ["Na", "4b", 0.0129, 0.2689, 0.5543], ["Yb", "2a", 0.463, 0, 0.0161], ["F", "2a", 0.1212, 0, 0.743], ["F", "2a", 0.3587, 0, 0.2611], ["F", "2a", 0.6556, 0, 0.8815], ["F", "4b", 0.1506, 0.3014, 0.2846], ["F", "4b", 0.3749, 0.238, 0.796]], "relaxed_in": "r²SCAN", "starting_structure": "a guess, made by putting other elements into another crystal's structure, and relaxing or resizing it with learned potentials"}, "ground_state": {"method": "r²SCAN", "program": "dft", "energy_above_hull_meV_per_atom": 27, "band_gap_eV": 0.0, "band_gap_with_spin_orbit_eV": 0.0, "magnetic_order": "ferromagnetic", "kind_of_order_is_decided_in_this_method": false}, "notes_on_the_results": {"notes": ["Both edges belong to the minority spin.", "The remaining notes are on the crystal's structure and ground state.", "The magnetic order is undecided, since the lowest states are too close to rank with confidence.", "With an open 4f shell on Yb, the crystal may really have a gap: in our tests r²SCAN left none in NaYbS₂, to which HSE06 gave 2.2 eV."]}, "run_times": {"this_property": ["HSE06 single point with band energies, 2 runs (11 atoms, 100 k-points, bands at 5 k-points, spin-polarised): 15 to 20 min each on 16 vCPUs (Intel Xeon)."]}}